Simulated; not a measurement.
{"formula": "LaPt2GaSi", "space_group": "P4/nmm", "property": "optical response and colour of a metal", "method": {"name": "r²SCAN", "program": "dft", "known_error": "In our tests on 21 metals, its reflectance near 633 nm missed the measured one by 4 percentage points in the median, but by 19 to 28 in copper, TiN and AuAl₂, and in an earlier test by 38 in VN."}, "notes": ["The spectrum is that of independent particles, without local fields or spin–orbit coupling. The free electrons' damping isn't calculated, but taken as 0.1 eV. The transitions between bands are smeared by 0.1 eV, and their lifetimes, which would smooth peaks and dips, are left out.", "A reflectance is a flat surface's at normal incidence, and the colour is that of its mirror reflection in daylight. They and ε are means over polarisations. The film is free-standing and has that mean ε, and the sunlight is AM1.5G. The sphere is far smaller than the wavelength, and a value for a range is a mean over photon energy.", "r²SCAN misplaces the f levels of La, so the transitions from or to them are unreliable.", "The lowest plasmon is taken as the first energy at which ε₁ rises through zero with an ε₂ under 2, or under 5 if that zero is sharp. The strongest peak of energy loss can lie far higher. Over 8 eV ε₁ often grazes zero, so the plasmon can be many eV wide, and another zero could have counted. Its energy hasn't been tested against measurement."], "values": {"unscreened_plasma_energy_of_free_electrons_eV": 4.33, "least_unscreened_plasma_energy_over_polarisations_eV": 2.04, "polarisation_of_plasmon_and_onset": "across c", "lowest_plasmon_eV": 14.78, "interband_onset_eV": null, "reflectance_percent": {"450 nm": 45, "550 nm": 47, "633 nm": 52, "650 nm": 53}, "permittivity_at_633_nm": {"ε1": -2.9, "ε2": 13}, "interband_ε2": {"0.5 eV": 46, "0.75 eV": 57, "1 eV": 36, "1.25 eV": 27, "1.5 eV": 19, "2 eV": 13, "3 eV": 9.6, "5 eV": 8.7}, "plasmonic_quality_−ε1/ε2_at_633_nm": 0.22, "colour_CIELAB": {"L*": 74, "a*": 4, "b*": 3, "C*": 5}, "sunlight_absorbed_by_an_opaque_piece_percent": 41, "daylight_through_a_10_nm_film_percent": 35, "width_of_hyperbolic_range_eV": 0.0, "absorption_of_a_small_sphere_in_water_um2_per_um3": {"400 to 700 nm": 21, "700 to 1350 nm": 6.1}, "mean_interband_ε2_from_800_to_2500_nm": 37}, "structure": {"origin_choice": 2, "cell": {"a": 4.333, "c": 10.081}, "sites": [["La", "2c", 0.25, 0.25, 0.259], ["Pt", "2a", 0.75, 0.25, 0], ["Pt", "2c", 0.25, 0.25, 0.6131], ["Ga", "2c", 0.25, 0.25, 0.8673], ["Si", "2b", 0.75, 0.25, 0.5]], "relaxed_in": "r²SCAN", "starting_structure": "a calculated one from the Open Quantum Materials Database"}, "ground_state": {"method": "r²SCAN", "program": "dft", "energy_above_hull_meV_per_atom": 31, "magnetic_order": "none"}, "notes_on_the_results": {"notes": ["The free electrons' plasma energy is 4.33 eV (5.1 across c and 2.0 along c). The plasmon is given for light polarised across c, where the crystal conducts best. That polarisation's ε₁ first rises through zero at 2.35 eV, but with an ε₂ of 12 that is too damped to count as a plasmon. The lowest zero that is sharp, or has little loss, is the plasmon at 14.78 eV.", "Up to 8 eV, the mean ε₂ of the transitions between bands has a local peak of 9.7 at 4.6 eV. For light polarised across c, the ε₂ of the transitions between bands is already over 1 at 0.3 eV, the lowest energy that is looked at, so no onset is given. A clear window, in which it stays under 1 just above the plasmon, is looked for only where the plasmon lies under 5 eV.", "Between 0.5 and 5 eV, a small sphere of it in water absorbs with its most prominent peak at 3.35 eV, where its cross-section for each volume is 37 μm² per μm³ and ε is −0.80 + 7.0i for the polarisation that absorbs most. By 5 eV that cross-section has risen further, to 54. The sphere's plasmon needs ε₁ near −3.5 and a small ε₂.", "From 5.39 eV to 7.12 eV, ε₁ is negative for one polarisation and positive for another, and that is the widest of several such stretches. But to count as hyperbolic it has to be larger in size than ε₂ in both, and no such range is 0.05 eV wide. Within that stretch it comes nearest at 6.32 eV, where ε is 1.1 + 6.3i across c and −1.7 + 6.3i along c.", "The remaining notes are on the crystal's structure and ground state.", "The crystal lies 31 meV per atom above another structure of this formula, one from OQMD in space group P4/nmm too but with its atoms arranged differently."]}, "run_times": {"this_property": ["r²SCAN single point with independent-particle optics (10 atoms, 294 k-points, 147-point k-mesh for the optics, 168 bands, k·p interpolation between the k-points): 95 s on 4 vCPUs (Intel Xeon)."]}}